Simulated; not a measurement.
{"formula": "Ag5SiTe6", "space_group": "C2/m", "property": "Bader charges", "method": {"name": "r²SCAN+rVV10, with Bader's analysis of the density", "program": "our DFT code", "known_error": "In our tests on over 100 crystals, our DFT code's and VASP's mean charges of an element differed by 0.01 e in the median, and by about 0.3 e at most, in perchlorates, where our DFT code's match a calculation with all the electrons."}, "notes": ["A Bader charge is not an oxidation state: in a salt it's usually smaller, and in an alloy it also counts how the atoms share the space.", "Our own script averages the atoms' charges, and gives any maximum of the density on a bond between two like atoms of a non-metal or metalloid to those atoms.", "Electrons between the atoms, as in an electride, count as an atom's unless the density has a maximum there.", "The values leave out spin–orbit coupling."], "values": {"mean_charges_e": {"Ag": 0.18, "Si": 0.64, "Te": -0.26}, "mean_basin_volumes_Å3": {"Ag": 19.9, "Si": 15.1, "Te": 29.6}}, "structure": {"cell": {"a": 7.133, "b": 12.267, "c": 7.133, "beta": 110.57}, "sites": [["Ag", "2a", 0, 0, 0], ["Ag", "4g", 0, 0.3431, 0], ["Ag", "4h", 0, 0.1729, 0.5], ["Si", "2d", 0, 0.5, 0.5], ["Te", "4i", 0.2432, 0, 0.7144], ["Te", "8j", 0.2248, 0.3418, 0.7532]], "relaxed_in": "r²SCAN+rVV10", "starting_structure": "a calculated one from the Alexandria database"}, "ground_state": {"method": "r²SCAN+rVV10", "program": "our DFT code", "energy_above_hull_meV_per_atom": 52, "magnetic_order": "none"}, "run_times": {"this_property": ["Our DFT code, r²SCAN+rVV10 single point with Bader charges (12 atoms, 288 k-points): 17 s on 16 vCPUs (AMD EPYC)."]}}